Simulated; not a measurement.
{"formula": "Ta3Sn", "space_group": "Pm-3n", "property": "lattice thermal conductivity", "of": {"temperature_K": 300}, "method": {"name": "the phonons' Boltzmann equation with three-phonon, four-phonon and isotope scattering but none by electrons, and wave-like tunnelling between branches, on forces from r²SCAN", "program": "The DFT code, phono3py 4.13 and FourPhonon 1.3, with our own scripts for the force constants", "known_error": "In our test on six metals, against the lattice's part in published calculations that have the electrons' scattering, three came within 15% and three were about 2 to 4 times too high, and four carbides and nitrides that we checked for their high values were 4 to 9 times too high."}, "notes": ["The conductivity is a mean over directions, for the perfect lattice as it is at 0 K, whether or not that survives to this temperature.", "The force constants were fitted to the forces in 62 randomly displaced supercells, without the long-range forces of Born charges, which need a gap.", "In r²SCAN the crystal has no gap, or one of under 0.1 eV. Heat that electrons carry, which is most of a good metal's, is left out, and so is their scattering of phonons. In our test, InAs, InSb and black phosphorus, whose calculated gaps are under 0.1 eV, came within 13% of their measured conductivities. Cu, TiC and θ-TaN came within 15% of the lattice's part in published calculations that have that scattering, but W was 4 times as high. Al was about 2 to 3.5 times as high as published even without it.", "The strongest bonds set the cubic forces' share, which says little of a loosely held atom.", "The carriers' medians are weighted by the heat that each mode carries, and that of the free path needn't be the product of the other two. These medians follow whichever modes still carry the heat, so more scattering can raise them.", "Branches are counted from the lowest at each wavevector.", "The phonons' mesh has 1,331 wavevectors, and a listed mode's share of the heat is that of all its equivalent wavevectors together. The modes nearest Γ also stand for the longer waves that the mesh misses, so their shares, and those of the lowest frequencies, depend on the mesh.", "Tunnelling between branches is in the conductivity, and is left out of the shares of the heat and of the medians. Tunnelling isn't calculated again for any figure in grains, with one isotope or without four-phonon scattering.", "The grains' walls are taken to scatter every phonon.", "The heat capacity and the diffusivity too are the vibrations' alone.", "The supercells' electrons are smeared by 0.2 eV, which weakens any anomaly that comes from the Fermi surface.", "Wavevectors q are in the reciprocal axes of the conventional cell.", "The values leave out spin–orbit coupling."], "values": {"conductivity_W_per_m_K": 7.0, "isotopically_pure_conductivity_W_per_m_K": 7.1, "conductivity_in_100_nm_grains_W_per_m_K": 5.5, "lattice_thermal_diffusivity_mm2_per_s": 3.3, "isochoric_heat_capacity_MJ_per_m3_K": 2.16, "heat_carriers": {"median_free_path_nm": 13, "median_speed_km_per_s": 2.0, "median_lifetime_ps": 6.1, "percent_of_heat_capacity_that_carries_half_the_heat": 5.9}, "frequency_below_which_heat_is_carried_cm-1": {"50%": 66, "90%": 135}, "percent_of_heat_by_frequency_cm-1": {"0 to 20": 5, "20 to 40": 23, "40 to 60": 18, "60 to 80": 15, "80 to 100": 14, "100 to 120": 10, "120 to 140": 5, "140 to 160": 6, "over 160": 4}, "percent_of_heat_by_branch": {"1": 18, "2": 17, "3": 21, "4": 8, "5": 6, "6": 3, "7 to 24": 26}, "modes_that_carry_the_most_heat": [{"branch": 3, "at": "q = (1/11, 0, 0)", "equivalent_wavevectors": 6, "frequency_cm-1": 27, "speed_km_per_s": 4.7, "lifetime_ps": 48, "percent_of_heat": 3.5}, {"branch": 3, "at": "q = (1/11, 1/11, 0)", "equivalent_wavevectors": 12, "frequency_cm-1": 33, "speed_km_per_s": 3.9, "lifetime_ps": 38, "percent_of_heat": 3.4}, {"branch": 2, "at": "q = (2/11, 1/11, 0)", "equivalent_wavevectors": 24, "frequency_cm-1": 29, "speed_km_per_s": 3.2, "lifetime_ps": 22, "percent_of_heat": 2.0}, {"branch": 3, "at": "q = (2/11, 1/11, 0)", "equivalent_wavevectors": 24, "frequency_cm-1": 54, "speed_km_per_s": 3.9, "lifetime_ps": 11, "percent_of_heat": 1.6}, {"branch": 2, "at": "q = (2/11, 1/11, 1/11)", "equivalent_wavevectors": 24, "frequency_cm-1": 32, "speed_km_per_s": 2.6, "lifetime_ps": 23, "percent_of_heat": 1.4}, {"branch": 1, "at": "q = (3/11, 2/11, 1/11)", "equivalent_wavevectors": 48, "frequency_cm-1": 39, "speed_km_per_s": 2.4, "lifetime_ps": 14, "percent_of_heat": 1.4}, {"branch": 3, "at": "q = (1/11, 1/11, 1/11)", "equivalent_wavevectors": 8, "frequency_cm-1": 38, "speed_km_per_s": 3.5, "lifetime_ps": 30, "percent_of_heat": 1.3}, {"branch": 1, "at": "q = (1/11, 1/11, 0)", "equivalent_wavevectors": 12, "frequency_cm-1": 12, "speed_km_per_s": 1.6, "lifetime_ps": 91, "percent_of_heat": 1.3}], "heat_capacity_weighted_anharmonic_linewidth_percent_of_frequency": 1.1, "cubic_forces_at_classical_thermal_displacements_percent_of_harmonic": 13, "four_phonon_percent_of_heat_carrying_phonons_scattering": 12, "tunnelling_percent_of_conductivity": 4}, "structure": {"cell": {"a": 5.293}, "sites": [["Ta", "6c", 0.25, 0, 0.5], ["Sn", "2a", 0, 0, 0]], "relaxed_in": "r²SCAN", "starting_structure": "a measured one from the Crystallography Open Database"}, "ground_state": {"method": "r²SCAN", "program": "dft", "energy_above_hull_meV_per_atom": 0, "magnetic_order": "none"}, "notes_on_the_results": {"notes": ["The conductivity would be 14% higher without four-phonon scattering, and 4% lower in the relaxation-time approximation.", "Our own correction for the longest sound waves, which phono3py's mesh samples poorly, gives 5% of the conductivity.", "A separate calculation of its harmonic spectrum, by frozen waves, found no imaginary mode at its own wavevectors."]}, "run_times": {"this_property": ["Drawing of randomly displaced supercells: 1 s on 4 vCPUs (Intel Xeon).", "r²SCAN single point, 66 runs: from 9 s (24 atoms, 40 k-points) to 84 s (40 atoms, 60 k-points) on 16 vCPUs, summing to 32 min.", "phono3py and FourPhonon, phonon Boltzmann transport with three-phonon scattering and randomly sampled four-phonon processes, after a fit of force constants to given forces (8 atoms, 1,331 three-phonon q-points): 69 s on 16 vCPUs (Intel Xeon).", "Together these used 8.9 vCPU-hours."]}}